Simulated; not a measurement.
{"subject": "A step of wet etching: the B–O bond of BF₂–OSi(OH)₃, attacked in water by F⁻, with 3 further water molecules", "context": "The cluster is a free molecule that stands for one site of borosilicate glass, with no lattice to hold it. The etchant is met in ammonium fluoride and buffered HF. Clusters and etchants are crossed systematically, so this needn't be a workable etch, and one step's rate isn't a film's etch rate.", "cluster_smiles": "O[Si](O)(O)[O:2][B:1](F)F", "etchant_smiles": "[F-:3]", "numbered_atoms": "1 is the centre, 2 leaves it, and 3 or an atom like it attacks. Protons on N, O, S and halogens are free to move, so the names are of the starting forms.", "total_charge": -1, "method": {"search": "A learned potential (OrbMol-v2), with a correction for the solvent that we fitted to DFT, searched at random for the complexes, intermediates and saddles, with protons passing directly or by way of the other molecules. It kept only paths on which the named etchant breaks the named bond, though a water may bind the centre too, and which leave the cluster's other bonds whole. So an attack by another of the molecules, on another bond or on a capping group may be faster. Most of that search ran on a quicker network that we taught to copy the potential, which then refined the lowest. All structures are closed shells, so no path by way of radicals, or of the solid's own electrons and holes, was searched.", "structures_and_vibrations": "B3LYP-D4 in PySCF, in a C-PCM continuum of water with SMD's radii (but at least 2 Å for metals), then converged the lowest candidates, followed each saddle downhill to both its ends by relaxations in short steps, and gave the vibrations, by differences of its forces. Its basis is def2-SVP on H to F, and def2-TZVP on heavier atoms without the main groups' f functions, with diffuse functions on N, chalcogens and halogens. Every structure, vibration and energy here is from DFT or beyond. ", "energies": "Final energies are single points by PySCF, in the def2-TZVPD basis with density fitting, in SMD's continuum of water at 25 °C, with SMD18's radii for Br and I and at least 2 Å for each metal. Elements past Kr have def2's scalar-relativistic core potentials, and there is no other relativity, no spin–orbit coupling and no counterpoise correction. The second continuum is C-PCM, with 1.2 times the van der Waals radii (1.32 Å for H, and at least 2.4 Å for metals) and no surface tensions. The values in a vacuum are on the same structures. There most ions with two or more negative charges don't bind their last electrons, which only the basis holds in. CCSD(T) is a composite estimate of its basis limit in a vacuum, with ωB97M-V's solvation energy added: Hartree–Fock in quadruple zeta, MP2's correlation extrapolated from triple and quadruple zeta (both by PySCF), and Psi4's DLPNO-CCSD(T) less its local MP2 in triple zeta, with its normal cut-offs, but for a tight one on pairs and looser ones on triples. The bases are jun-cc-pV(n+d)Z for H, B to F and Al to Cl, cc-pwCVnZ for the d block, and aug-cc-pwCVnZ less its highest diffuse shell for the heavier p block, with core potentials from Cu on. The d block's outer cores and the heavier p block's d shells are correlated, and other cores are frozen. On 14 small reactions of ours, the local approximation was 0.014 eV (0.6% of their mean size) from canonical CCSD(T) on average, and at most 0.04 eV (3%), and bound every complex a little too weakly.", "charges_and_bond_orders": "Charges, Wiberg's bond orders (both in intrinsic atomic orbitals) and frontier levels are ωB97M-V's in SMD. Atoms are numbered by their lines in that point's own structure, and angles are in degrees.", "free_energies": "A free energy adds to each method's energy the zero-point and thermal terms of a rigid rotor and harmonic oscillator, with Grimme's free-rotor entropy for soft modes, at 1 mol/L. Each state is the lowest arrangement that was found for it, with no symmetry number or entropy of conformers, so values are for one bond. Changes of conformer and of hydrogen bonds, the moves of protons away from an intermediate's centre or within the reactants' and products' complexes, and a metal's uptake of water are all taken to be fast.", "barriers_and_rates": "The barrier is the largest rise in free energy along the path, from the separate reactants, their complex, or any intermediate that is reached before that rise's top. B3LYP-D4, with estimated thermal terms, judges which minima off the path are so reached. But where such a minimum seemed deep enough to raise the barrier, and its way in lay within about 30 kJ/mol of that top, ωB97M-V at 25 °C settles it for all methods. Every method's barrier is along the path that is lowest by ωB97M-V, which needn't be its own lowest. Rates are Eyring's, with no tunnelling or recrossing. The continuum is that of pure water at 25 °C at every temperature, which is a rough stand-in for a hot or concentrated bath, and its own entropy is counted in the energy. Bringing molecules together costs a gas's entropy here, so a barrier from the separate reactants probably grows too fast with temperature, by roughly 15 kJ/mol in 100 K, and these rates give no reliable activation energy."}, "known_errors": "These calculations missed their check against measurements, in every method. On 31 measured rates of molecules in water, ωB97M-V's barriers are 13 kJ/mol (17%) off on average, which is over a hundredfold in rate. It orders 49 of 53 clearly different pairs of molecules' rates rightly, but its differences are about as far off as the measured ones are large. Against 19 etch rates of Si, Ge and their compounds, each taken as one site's barrier, it's 27 kJ/mol (30%) off, and orders only 16 of 21 clear pairs rightly, so it doesn't predict selectivities. Its 22 activation energies are 30 kJ/mol (51%) too low on average. No molecule tested an oxidation, fluoride's attack on Si, or any bond of Si or Ge but Si–O, and nothing tested HfO₂, ZrO₂, a low-k film or any III–V compound but AlN. For four reactions of fluoroborates, ωB97M-V's barriers are 16 kJ/mol (17%) off on average. In our own tests, three new searches in place of the one, with an earlier and less thorough way of following them up, moved 102 barriers by 4 kJ/mol (6%) on average, 13 of them by over 10, and by at most 26. Converging and vibrating the structures again in a triple-zeta basis on every atom moved 21 smaller cases' barriers by 1.2 kJ/mol (1.4%) on average, and by at most 4. The forces leave out the grid's response. Adding it, on a finer grid, moved 34 structures' free energies by 0.3 kJ/mol on average (0.4% of a typical barrier), and by at most 3.", "separate_reactants": {"about": "The zero of every level is the cluster alone at 1 mol/L, and the etchant together with its waters at 1 mol/L, each in the continuum.", "cluster": {"centre": "B6", "centre's_charge": 1.18, "centre's_neighbours": [{"atoms": "B6–O5", "group": "O(Si), which leaves", "length_ang": 1.337, "bond_order": 1.03, "charge": -0.87, "hydrogen_bonds_accepted": 0}, {"atoms": "B6–F7", "group": "F", "length_ang": 1.334, "bond_order": 0.87, "charge": -0.44, "hydrogen_bonds_accepted": 0, "angle_from_the_leaving_atom": 121}, {"atoms": "B6–F8", "group": "F", "length_ang": 1.338, "bond_order": 0.86, "charge": -0.44, "hydrogen_bonds_accepted": 0, "angle_from_the_leaving_atom": 123}], "highest_filled_eV": -11.896, "lowest_empty_eV": 0.485}, "etchant_with_its_waters": {"molecules": "F⁻ + 3 H₂O", "highest_filled_eV": -11.043, "imaginary_modes_counted_as_real_per_cm": ["44i"]}}, "lowest_path_found": [{"point": "held point 1", "what": "No lower saddle was found for this part, in which B6–O11 forms and H19 moves from O11 to F9. In its place this is the structure relaxed with B6–O11 held apart, from which DFT falls to the bonded side when it's let go.", "force_left_on_that_bond_eV_per_ang": 0.07, "free_energy_at_25_C_kJ_per_mol": {"ωB97M-V": 8.7, "PBE0-D3(BJ)": 5.5, "r²SCAN-D4": -1.6, "LC-ωPBE-D3(BJ)": 14.2, "CCSD(T)": 13.4, "ωB97M-V in C-PCM": -0.4}, "energy_without_thermal_terms_by_ωB97M-V_kJ_per_mol": -67.1, "centre": "B6", "centre's_charge": 1.14, "centre's_neighbours": [{"atoms": "B6–O5", "group": "O(Si), which leaves", "length_ang": 1.333, "bond_order": 1.04, "charge": -0.87, "hydrogen_bonds_accepted": 0}, {"atoms": "B6–F7", "group": "F", "length_ang": 1.34, "bond_order": 0.86, "charge": -0.44, "hydrogen_bonds_accepted": 0, "angle_from_the_leaving_atom": 123}, {"atoms": "B6–F8", "group": "F", "length_ang": 1.338, "bond_order": 0.86, "charge": -0.44, "hydrogen_bonds_accepted": 0, "angle_from_the_leaving_atom": 121}, {"atoms": "B6–O11", "group": "OH₂", "length_ang": 3.098, "bond_order": 0.04, "charge": -0.79, "hydrogen_bonds_accepted": 1, "angle_from_the_leaving_atom": 90}]}, {"point": "intermediate 1", "what": "an adduct", "molecules": "BSiH₄O₅F₂⁻ + HF + 2 H₂O", "free_energy_at_25_C_kJ_per_mol": {"ωB97M-V": -48.5, "PBE0-D3(BJ)": -50.8, "r²SCAN-D4": -56.2, "LC-ωPBE-D3(BJ)": -47.2, "CCSD(T)": -42.9, "ωB97M-V in C-PCM": -58.4}, "energy_without_thermal_terms_by_ωB97M-V_kJ_per_mol": -128.7, "centre": "B6", "centre's_charge": 1.02, "centre's_neighbours": [{"atoms": "B6–O5", "group": "O(Si), which leaves", "length_ang": 1.439, "bond_order": 0.8, "charge": -0.93, "hydrogen_bonds_accepted": 0}, {"atoms": "B6–F7", "group": "F", "length_ang": 1.418, "bond_order": 0.71, "charge": -0.53, "hydrogen_bonds_accepted": 0, "angle_from_the_leaving_atom": 109}, {"atoms": "B6–F8", "group": "F", "length_ang": 1.423, "bond_order": 0.71, "charge": -0.53, "hydrogen_bonds_accepted": 0, "angle_from_the_leaving_atom": 112}, {"atoms": "B6–O12", "group": "OH", "length_ang": 1.49, "bond_order": 0.69, "charge": -0.71, "hydrogen_bonds_accepted": 1, "angle_from_the_leaving_atom": 113}]}, {"point": "saddle 1", "what": "Between the two ends of its descents, B6–F9 forms, B6–O5 breaks and H21 moves from F9 to O5.", "unstable_mode_per_cm": "22i", "that_mode_mostly_changes": ["O5–B6"], "free_energy_at_25_C_kJ_per_mol": {"ωB97M-V": 19.7, "PBE0-D3(BJ)": 19.0, "r²SCAN-D4": 11.7, "LC-ωPBE-D3(BJ)": 24.2, "CCSD(T)": 23.6, "ωB97M-V in C-PCM": 11.9}, "energy_without_thermal_terms_by_ωB97M-V_kJ_per_mol": -49.2, "centre": "B6", "centre's_charge": 1.14, "centre's_neighbours": [{"atoms": "B6–O5", "group": "OH(Si), which leaves", "length_ang": 2.766, "bond_order": 0.06, "charge": -0.94, "hydrogen_bonds_accepted": 0}, {"atoms": "B6–F7", "group": "F", "length_ang": 1.342, "bond_order": 0.84, "charge": -0.45, "hydrogen_bonds_accepted": 0, "angle_from_the_leaving_atom": 83}, {"atoms": "B6–F8", "group": "F", "length_ang": 1.341, "bond_order": 0.85, "charge": -0.45, "hydrogen_bonds_accepted": 0, "angle_from_the_leaving_atom": 105}, {"atoms": "B6–F9", "group": "F", "length_ang": 4.284, "bond_order": 0, "charge": -0.69, "hydrogen_bonds_accepted": 3, "angle_from_the_leaving_atom": 34}, {"atoms": "B6–O11", "group": "OH", "length_ang": 1.337, "bond_order": 1.07, "charge": -0.76, "hydrogen_bonds_accepted": 0, "angle_from_the_leaving_atom": 87}], "other_imaginary_modes_counted_as_real_per_cm": ["10i"]}, {"point": "the products' complex", "molecules": "SiH₄O₄ + BHOF₃⁻ + 2 H₂O", "free_energy_at_25_C_kJ_per_mol": {"ωB97M-V": -71.2, "PBE0-D3(BJ)": -70.2, "r²SCAN-D4": -75.2, "LC-ωPBE-D3(BJ)": -66.8, "CCSD(T)": -69.9, "ωB97M-V in C-PCM": -77.7}, "energy_without_thermal_terms_by_ωB97M-V_kJ_per_mol": -150.2, "centre": "B6", "centre's_charge": 1.07, "centre's_neighbours": [{"atoms": "B6–O5", "group": "OH(Si), which leaves", "length_ang": 3.593, "bond_order": 0, "charge": -0.94, "hydrogen_bonds_accepted": 0}, {"atoms": "B6–F7", "group": "F", "length_ang": 1.408, "bond_order": 0.72, "charge": -0.52, "hydrogen_bonds_accepted": 0}, {"atoms": "B6–F8", "group": "F", "length_ang": 1.413, "bond_order": 0.73, "charge": -0.52, "hydrogen_bonds_accepted": 0}, {"atoms": "B6–F9", "group": "F", "length_ang": 1.439, "bond_order": 0.68, "charge": -0.51, "hydrogen_bonds_accepted": 1}, {"atoms": "B6–O12", "group": "OH", "length_ang": 1.451, "bond_order": 0.77, "charge": -0.76, "hydrogen_bonds_accepted": 2}], "imaginary_modes_counted_as_real_per_cm": ["17i"]}], "no_reactants'_complex": "By ωB97M-V at 25 °C, the lowest that was found lies above both the separate reactants and a saddle or held point that leads on from it, so it's left out, and the path starts from the separate reactants.", "other_minima": [{"point": "intermediate 2", "what": "an adduct", "molecules": "BSiH₃O₄F₃⁻ + 3 H₂O", "free_energy_at_25_C_kJ_per_mol": {"ωB97M-V": -76.9, "PBE0-D3(BJ)": -75.1, "r²SCAN-D4": -79.4, "LC-ωPBE-D3(BJ)": -72.4, "CCSD(T)": -75.2, "ωB97M-V in C-PCM": -84.0}, "energy_without_thermal_terms_by_ωB97M-V_kJ_per_mol": -156.5, "centre": "B6", "centre's_charge": 1.06, "centre's_neighbours": [{"atoms": "B6–O5", "group": "O(Si), which leaves", "length_ang": 1.428, "bond_order": 0.81, "charge": -0.94, "hydrogen_bonds_accepted": 0}, {"atoms": "B6–F7", "group": "F", "length_ang": 1.446, "bond_order": 0.66, "charge": -0.51, "hydrogen_bonds_accepted": 1, "angle_from_the_leaving_atom": 110}, {"atoms": "B6–F8", "group": "F", "length_ang": 1.418, "bond_order": 0.71, "charge": -0.53, "hydrogen_bonds_accepted": 0, "angle_from_the_leaving_atom": 113}, {"atoms": "B6–F9", "group": "F", "length_ang": 1.416, "bond_order": 0.71, "charge": -0.53, "hydrogen_bonds_accepted": 0, "angle_from_the_leaving_atom": 110}]}], "ways_into_side_wells": [{"from": "the reactants' complex", "to": "intermediate 2", "point": "held point 2", "what": "No lower saddle was found for this part, in which B6–F9 forms. In its place this is the structure relaxed with B6–F9 held apart, from which DFT falls to the bonded side when it's let go.", "force_left_on_that_bond_eV_per_ang": 0.09, "free_energy_at_25_C_kJ_per_mol": {"ωB97M-V": 7.4, "PBE0-D3(BJ)": 4.2, "r²SCAN-D4": -2.5, "LC-ωPBE-D3(BJ)": 11.4, "CCSD(T)": 11.4, "ωB97M-V in C-PCM": 2.0}, "energy_without_thermal_terms_by_ωB97M-V_kJ_per_mol": -61.1, "centre": "B6", "centre's_charge": 1.13, "centre's_neighbours": [{"atoms": "B6–O5", "group": "O(Si), which leaves", "length_ang": 1.333, "bond_order": 1.05, "charge": -0.87, "hydrogen_bonds_accepted": 0}, {"atoms": "B6–F7", "group": "F", "length_ang": 1.339, "bond_order": 0.86, "charge": -0.44, "hydrogen_bonds_accepted": 0, "angle_from_the_leaving_atom": 120}, {"atoms": "B6–F8", "group": "F", "length_ang": 1.339, "bond_order": 0.86, "charge": -0.44, "hydrogen_bonds_accepted": 0, "angle_from_the_leaving_atom": 124}, {"atoms": "B6–F9", "group": "F", "length_ang": 3.007, "bond_order": 0.04, "charge": -0.67, "hydrogen_bonds_accepted": 3, "angle_from_the_leaving_atom": 90}]}], "net_reaction": {"about": "That bond's reaction with the neutral reagent, between separate molecules in the continuum with no explicit water, each at 1 mol/L but for water, which is pure. Against eight measured equilibria, ωB97M-V's net reactions are 28 kJ/mol (109%) too favourable for the four in which HF replaces a borate's OH, and 6 (47%) off on average for the rest. Against the NBS tables (Wagman et al., J. Phys. Chem. Ref. Data 11, Suppl. 2, 1982), ωB97M-V in SMD hydrates a lone HF 14 kJ/mol (43%) too weakly, and a water 4 kJ/mol (16%) too strongly, which by itself makes the side with HF too high.", "smiles": "F + O[Si](O)(O)OB(F)F >> FB(F)F + O[Si](O)(O)O", "free_energy_at_25_C_kJ_per_mol": {"ωB97M-V": -12.2, "PBE0-D3(BJ)": -12.0, "r²SCAN-D4": -15.0, "LC-ωPBE-D3(BJ)": -10.8, "CCSD(T)": -12.9, "ωB97M-V in C-PCM": -6.5}, "energy_without_thermal_terms_by_ωB97M-V_kJ_per_mol": -4.2}, "other_saddles_or_held_points": {"about": "These are the structures' own B3LYP-D4 energies, with no thermal terms, above the separate reactants. None is on the paths above.", "list": [{"between": ["intermediate 2", "an adduct"], "is_a_saddle": true, "energy_kJ_per_mol": -80.8, "changing_bonds_ang": ["O–H 1.15", "O–H 1.28"]}, {"between": ["the reactants' complex", "an adduct"], "is_a_saddle": false, "energy_kJ_per_mol": -71.3, "changing_bonds_ang": ["B–O 3.10"]}, {"between": ["an adduct", "an adduct"], "is_a_saddle": true, "energy_kJ_per_mol": -66.2, "changing_bonds_ang": ["O–H 1.98", "O–H 2.05"]}, {"between": ["the products' complex", "a side reaction's product"], "is_a_saddle": false, "energy_kJ_per_mol": -63.9, "changing_bonds_ang": ["B–F 3.01"]}, {"between": ["the products' complex", "an adduct"], "is_a_saddle": true, "energy_kJ_per_mol": 2.5, "changing_bonds_ang": ["O–B 2.62", "B–F 2.45"]}, {"between": ["the products' complex", "an adduct"], "is_a_saddle": false, "energy_kJ_per_mol": 19.3, "changing_bonds_ang": ["O–B 3.10"]}]}, "starts_in_the_search": 26077, "doubts": ["Some of these results are doubtful; see the notes after them."], "series": ["B–OSi(OH)₃, with OH or F on the centre, in which what changes is the number of F groups on the centre", "BF₂–OSi(OH)₃ with each etchant"], "structures_ang": {"the separate cluster": ["O -1.781 0.660 1.053", "Si -0.411 -0.077 0.591", "O 0.725 0.113 1.736", "O -0.546 -1.670 0.285", "O -0.028 0.740 -0.793", "B 0.957 0.749 -1.697", "F 0.916 1.581 -2.739", "F 2.023 -0.056 -1.617", "H -2.229 0.372 1.863", "H 1.533 -0.423 1.716", "H -1.158 -1.988 -0.396"], "held point 1": ["O 1.911 -1.204 -0.010", "Si 0.646 -1.569 -0.944", "O 0.811 -3.143 -1.337", "O 0.493 -0.661 -2.280", "O -0.775 -1.361 -0.090", "B -1.219 -1.554 1.152", "F -0.487 -2.122 2.119", "F -2.467 -1.208 1.489", "F 2.005 1.228 0.574", "O -1.806 2.019 -0.072", "O -0.178 1.242 1.984", "O 0.576 1.901 -1.548", "H 2.010 -0.226 0.259", "H 0.152 -3.564 -1.908", "H 0.494 0.330 -2.122", "H -1.294 1.734 0.727", "H -2.340 1.247 -0.312", "H -0.095 1.869 2.717", "H 0.698 1.268 1.506", "H 1.175 1.752 -0.769", "H -0.310 2.022 -1.134"], "intermediate 1": ["O -0.153 0.280 2.278", "Si -0.983 1.118 1.139", "O -0.060 2.276 0.432", "O -2.152 1.873 2.006", "O -1.584 0.159 -0.013", "B -1.642 -1.240 -0.346", "F -2.617 -1.444 -1.355", "F -1.981 -2.034 0.786", "F 0.471 -0.554 -2.751", "O 1.726 -1.049 0.763", "O 1.863 1.007 -1.069", "O -0.356 -1.752 -0.897", "H 0.591 -0.260 1.923", "H 0.649 1.937 -0.167", "H -2.800 2.411 1.529", "H 2.510 -1.564 1.004", "H 2.031 -0.340 0.148", "H 1.424 0.521 -1.807", "H 2.625 1.462 -1.457", "H 0.059 -1.126 -1.902", "H 0.381 -1.680 -0.244"], "saddle 1": ["O -2.514 0.044 -1.289", "Si -1.321 -0.120 -0.177", "O -1.186 -1.697 0.207", "O -1.802 0.798 1.112", "O 0.070 0.538 -0.687", "B 0.189 3.172 0.149", "F -0.831 3.326 -0.709", "F 1.380 3.621 -0.272", "F 2.231 -0.587 -0.087", "O 1.100 -2.311 1.464", "O 0.053 2.706 1.395", "O 1.999 -2.229 -2.140", "H -2.459 -0.477 -2.104", "H -0.382 -1.981 0.727", "H -2.639 0.606 1.560", "H 1.633 -1.644 0.942", "H 1.125 -2.003 2.382", "H -0.757 2.148 1.505", "H 1.048 -2.408 -2.171", "H 2.107 -1.611 -1.371", "H 0.956 0.109 -0.436"], "the products' complex": ["O -2.583 1.373 2.092", "Si -1.356 0.522 1.408", "O 0.100 1.137 1.828", "O -1.533 -0.977 2.027", "O -1.546 0.558 -0.218", "B 1.504 -0.640 -1.692", "F 2.104 -0.749 -0.424", "F 2.236 -1.391 -2.640", "F 1.565 0.739 -2.098", "O 1.421 2.582 -0.024", "O -0.417 -2.872 0.448", "O 0.129 -1.091 -1.591", "H -2.521 2.339 2.090", "H 0.575 1.699 1.161", "H -1.115 -1.719 1.514", "H 0.902 3.339 -0.337", "H 1.477 1.979 -0.793", "H -0.935 -0.006 -0.759", "H 0.420 -3.217 0.794", "H -0.163 -2.322 -0.332", "H -0.263 -1.282 -2.456"], "intermediate 2": ["O 0.071 -0.003 -2.175", "Si -0.042 1.272 -1.159", "O 1.397 1.670 -0.490", "O -0.516 2.483 -2.166", "O -1.084 1.031 0.058", "B -2.361 0.409 0.209", "F -2.204 -0.979 0.585", "F -3.131 0.431 -0.982", "F -3.098 1.041 1.240", "O 1.384 -2.137 -1.166", "O 1.914 0.391 1.837", "O 0.303 -1.783 1.337", "H 0.566 -0.798 -1.845", "H 1.614 1.243 0.380", "H -0.730 3.339 -1.767", "H 2.337 -1.968 -1.118", "H -0.618 -1.510 1.135", "H 1.327 -0.399 1.759", "H 1.572 0.883 2.598", "H 1.068 -2.094 -0.231", "H 0.231 -2.522 1.960"], "held point 2": ["O -2.439 -0.131 -2.792", "Si -1.663 -0.204 -1.360", "O -1.183 -1.743 -1.231", "O -2.623 0.337 -0.171", "O -0.350 0.816 -1.377", "B 0.982 0.814 -1.378", "F 1.661 1.949 -1.173", "F 1.721 -0.273 -1.631", "F 0.967 0.113 1.546", "O 3.506 0.674 1.407", "O 0.373 -2.269 0.836", "O -1.284 1.273 1.910", "H -2.918 0.679 -3.022", "H -0.589 -1.992 -0.459", "H -2.176 0.698 0.653", "H 2.531 0.476 1.442", "H 3.651 1.040 0.523", "H 1.192 -2.711 0.566", "H 0.652 -1.350 1.136", "H -0.386 0.830 1.812", "H -1.627 0.973 2.765"]}, "notes_on_the_results": {"doubts": ["For saddle 1: the surface is so flat that the vibrations don't confirm it as a saddle."]}, "run_times": ["search by a learned potential (OrbMol-v2) plus a model of solvation, 7 runs (10 to 21 atoms): 91 to 1,156 s each on 16 vCPUs (AMD EPYC, Intel Xeon).", "convergence of saddles, with the descents to their ends, by B3LYP-D4 in C-PCM water, in PySCF, 13 runs (21 atoms): 282 to 947 s each on 8 vCPUs (AMD EPYC, Intel Xeon).", "relaxation of the lowest candidates by B3LYP-D4 in C-PCM water, in PySCF, 8 runs (21 atoms): 255 to 478 s each on 8 vCPUs (AMD EPYC, Intel Xeon).", "vibrations by B3LYP-D4 in C-PCM water, in PySCF, 7 runs (21 atoms): 427 to 582 s each on 16 vCPUs (AMD EPYC, Intel Xeon).", "def2-TZVPD single points in PySCF, in four functionals in SMD water, and in ωB97M-V also in C-PCM and a vacuum, 13 runs (2 to 21 atoms): 11 to 988 s each on 4 vCPUs (AMD EPYC, Intel Xeon).", "relaxation of the lowest candidates by B3LYP-D4 in C-PCM water, in PySCF, 5 runs (2 to 11 atoms): 12 to 232 s each on 4 vCPUs (AMD EPYC, Intel Xeon).", "vibrations by B3LYP-D4 in C-PCM water, in PySCF, 5 runs (2 to 11 atoms): 7 to 215 s each on 4 vCPUs (AMD EPYC, Intel Xeon).", "search by a learned potential (OrbMol-v2) plus a model of solvation, 3 runs (2 to 9 atoms): 11 to 208 s each on 4 vCPUs (AMD EPYC)."]}